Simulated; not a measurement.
{"formula": "Y2CoGa2", "space_group": "C2/m", "property": "magnetic ground state among collinear orders", "method": {"name": "r²SCAN", "program": "dft", "known_error": "On metals of V to Ni other than oxides and halides in our tests, it told rightly whether a magnet has a net moment or is an antiferromagnet in 82 of 96, made strong magnets' net moments 14% too large on average, and gave moments to 13 of 22 that have no magnetic order. Its competing phases and elements may have used any of our builds. Put on one zero, their energies agreed within 0.13 meV per atom in nine of ten, but about one magnetic run in fifty ended in another state."}, "notes": ["The moments are spins alone, and a site's is that within a sphere whose radius is about 0.4 of its atom's shortest bond.", "A label such as Y1 counts that element's sites, in the structure's order.", "r²SCAN puts the magnetic metals Cr, Fe and Co too low in energy beside many of their compounds, so one that has been made can seem unstable, most of all where that element is among its competing phases.", "Plain r²SCAN's moments in the antiferromagnetic metals that we tested were about right where the measured ones are large, but 1 to 2 μB too high where those are about 2 μB or less. Plain r²SCAN also gives moments, small or large, to many metals that have no magnetic order."], "caution": "Some of these results are doubtful; see the notes after them.", "structure": {"cell": {"a": 10.647, "b": 4.258, "c": 10.394, "beta": 118.83}, "sites": [["Y", "4i", 0.0114, 0, 0.3329], ["Y", "4i", 0.1896, 0, 0.1109], ["Co", "4i", 0.2776, 0, 0.6342], ["Ga", "4i", 0.3474, 0, 0.437], ["Ga", "4i", 0.4893, 0, 0.1211]], "relaxed_in": "r²SCAN", "starting_structure": "a calculated one from the Alexandria database"}, "values": {"magnetic_order": "antiferromagnetic", "kind_of_order_is_decided_in_this_method": true, "net_moment_μB_per_formula_unit": 0.0, "site_moments_μB": {"Y1": [0.04, -0.04], "Co": [1.52, -1.52]}, "list_of_orders": [{"order": "the ground state's order (spins opposed in half of the Co–Co pairs at 3.36 Å, none at 5.17 Å, all at 6.53 Å and all at 6.72 Å)", "energy_meV_per_magnetic_atom": -29}, {"order": "spins opposed in half of the Co–Co pairs at 3.36 Å, none at 5.17 Å, none at 6.53 Å and all at 6.72 Å", "energy_meV_per_magnetic_atom": -29}, {"order": "spins opposed in half of the Co–Co pairs at 3.36 Å, all at 5.17 Å, none at 6.53 Å and 1/3 at 6.72 Å", "energy_meV_per_magnetic_atom": -24}, {"order": "spins opposed in all of the Co–Co pairs at 3.36 Å, all at 5.17 Å, all at 6.53 Å and all at 6.72 Å", "energy_meV_per_magnetic_atom": -23}, {"order": "parallel spins", "energy_meV_per_magnetic_atom": 0}]}, "ground_state": {"method": "r²SCAN", "program": "dft", "energy_above_hull_meV_per_atom": 53}, "notes_on_the_results": {"notes": ["By their coarse meshes of k-points, the list's energies can be several meV off.", "Spins are opposed in half of the Co–Co pairs at 3.33 Å and in all at 4.26 Å. The spins form (110) layers 1.7 to 2.2 Å apart, two up and two down.", "This is the lowest state found from 15 collinear starts. The list's distances and energies, per Co, are from rougher runs with fewer k-points, on the structure relaxed from parallel spins. With the two compared states relaxed and with the full k-points, this state lies 36 meV per Co below parallel spins. The list leaves out further states, from −22 up.", "By our own fit to the orders' energies, the couplings compete. So a non-collinear order, which this search leaves out, may be lower.", "In its magnetic order, a distortion shifts atoms by up to 0.04 Å, which is averaged out in the structure that is given."]}}